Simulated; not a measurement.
{"formula": "BaGaF5", "space_group": "P2_12_12_1", "property": "point defect", "of": {"defect": "Sn on Ga's site"}, "method": {"name": "HSE06 supercell at one k-point, with the atoms held where r²SCAN left them after a search in PBEsol, and corrected for its size", "program": "VASP 6.6.1, with our DFT code for the band gap and the permittivities, and pydefect 0.10.1 for the correction"}, "notes": ["Charges from +1 to −1 were calculated, in a supercell of 112 atoms whose images lie 11.4 Å apart. There, at one mean-value k-point, away from Γ, VASP relaxed eleven defect structures with PBEsol, and then, with r²SCAN, the best at each charge that the defect held. A relaxation stops, often at its first step in the second functional, once it is predicted to gain under 4 meV more in the first or 8 meV in the second, and that gain is counted. One that runs out of steps may have up to 50 meV left. The size correction (after Kumagai and Oba) uses a static permittivity of 8.8 to 9.1 by axis.", "Only the nearest neighbours are listed, so longer bonds may be left out.", "The remaining notes are on the crystal's structure and ground state.", "The gap of a halide in r²SCAN is typically 25 to 35% too narrow, by our tests."], "caution": "Some of these results are doubtful; see the notes after them.", "values": {"host_band_gap_eV": 8.54, "stable_charges": [1, -1], "transition_levels": [{"charges": "+1/-1", "above_valence_band_eV": 5.81, "below_conduction_band_eV": 2.73}]}, "structure": {"cell": {"a": 4.93, "b": 5.679, "c": 13.933}, "sites": [["Ba", "4a", 0.2243, 0.1561, 0.1586], ["Ga", "4a", 0.1802, 0.1428, 0.4152], ["F", "4a", 0.0158, 0.8619, 0.002], ["F", "4a", 0.0356, 0.8945, 0.4846], ["F", "4a", 0.1189, 0.648, 0.1701], ["F", "4a", 0.1612, 0.0731, 0.8295], ["F", "4a", 0.1905, 0.6018, 0.8447]], "relaxed_in": "r²SCAN", "starting_structure": "a measured one from the Crystallography Open Database"}, "ground_state": {"method": "r²SCAN", "program": "our DFT code", "energy_above_hull_meV_per_atom": 0, "magnetic_order": "none"}, "notes_on_the_results": {"notes": ["VASP then ran HSE06 on three of the defect's structures and on the perfect cell, with the atoms held. Those are the states that were stable in r²SCAN or might become so, and the hybrid hasn't tested any other charge. The valence-band top is the perfect cell's highest level, moved by r²SCAN's step from its k-point to the true top, and the gap of 8.5 eV is HSE06's by our DFT code.", "As the Fermi level rises through the gap, the defect's charge goes from +1 to −1. (+1/−1) lies 5.81 eV above the valence-band top and 2.73 eV below the conduction-band bottom. It takes more than one electron at once (negative U), and there the charge 0 lies 0.21 eV higher.", "Counting from the valence-band top, the study from r²SCAN's energies, in the same gap, has (+1/−1) at 5.75 eV.", "At a charge of +1, it has 6 F at 1.97 to 2.00 Å, where Ga had 6 F at 1.85 to 1.95 Å. At a charge of −1, it has 6 F at 2.19 to 2.53 Å, where Ga had 6 F at 1.85 to 1.95 Å, and lies 0.4 Å off the site, and one F atom has moved 0.9 Å away from the defect's site.", "HSE06 often makes so wide a gap too narrow, by a few tenths of an eV or, in the widest, by over 2 eV, so levels may lie further from one edge or both than is given, and one just inside the true gap may be missed.", "The remaining notes are on the crystal's structure and ground state.", "Learned potentials relaxed some other structures of this formula and put them higher, and DFT didn't calculate them, so one may still be lower."], "on_the_method": {"known_error": "Twenty donors' levels were 0.13 eV from measured ones on average, but the eight deeper than 0.1 eV were 0.3 off and the worst 1.2."}}, "run_times": {"this_property": ["Our DFT code, r²SCAN single point (28 atoms, 24 k-points): 24 s on 4 vCPUs (AMD EPYC).", "Our DFT code, HSE06 single point with band energies (28 atoms, 18 k-points, bands at 1 k-point): 2.1 min on 16 vCPUs (AMD EPYC).", "Our DFT code, r²SCAN single point with band energies (28 atoms, 64 k-points, bands at 4 k-points): 36 s on 4 vCPUs (AMD EPYC).", "Our DFT code, r²SCAN DFPT Γ-point phonons, permittivity and Born charges with their ground state (28 atoms, 24 k-points, further k-points of its own for the field's response): 1.9 min on 16 vCPUs (AMD EPYC).", "pydefect, finite-size charge corrections, 12 runs: 2 to 4 s each on 4 vCPUs, summing to 36 s.", "Its runs, timed or not, include those on the perfect crystal, and the semilocal search for the defect's structures."]}}